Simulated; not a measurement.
{"step": "Rh(MeCp)(chd)* → Rh(MeCp)* + chd*", "covered_by": "CO*, 12 in the cell, or 7.6 a nm²", "abbreviations": {"MeCp": "methylcyclopentadienyl, C6H7", "chd": "1,3-cyclohexadiene, C6H8"}, "face": "Rh(111)", "about": "Part of a network of reactions for the thermal atomic layer deposition of Rh on itself. The slab was cut from the crystal at rev-vdW-DF2's lattice (a = 3.811 Å), and is 6.6 Å thick, with its lowest 50% of atoms held. In rev-vdW-DF2's tests of this slab with Cl, CO and an adatom, a finer k-mesh than the energies' moved an energy of adsorption by up to 0.01 eV (0.6%), a wider cell (where the site was the same) by 0.04 eV (2.1%), and more held layers by 0.06 eV (3.0%), where the percentages are of those energies' mean size. The clean slab has no moment in rev-vdW-DF2, but r²SCAN+rVV10 has a magnetic state that is 3 meV an atom lower, which isn't used.", "method": "Plane-wave PAW DFT in our DFT code. rev-vdW-DF2 made the structures and vibrations, from starts that learned potentials proposed, and r²SCAN+rVV10, optB88-vdW and RPBE are single points on those structures. optB88-vdW is close kin to rev-vdW-DF2, so their agreement shows little. RPBE has no dispersion, so it binds large fragments too weakly, to the slab and to each other. A star marks what is adsorbed. Energies are electronic, with no zero-point energy unless they say so. PET-MAD ran with D3 dispersion. The slab is Rh100, with its lowest 50 atoms held, in a cell of 1.57 nm² by 27.5 Å, with a dipole correction. Its k-mesh is 2×2 shifted for structures and 3×3 for energies, which are extrapolated from a Gaussian smearing of 0.2 eV. Each energy had a search for lower electronic states. rev-vdW-DF2's also tested for a magnet, and the other methods have spin only where it found one. In a bond or a structure the slab's atoms are marked (s) and the layer's (l), and z is from the slab's highest atom under the layer alone. Atoms count as bonded within 1.22 times the sum of their covalent radii plus 0.1 Å, and hollows of different stacking aren't told apart. Wavenumbers are with the slab held still, so by the reduced mass the stretch of a bond to one of its atoms is too low, by up to about half where that atom is much the lighter. The layer is held still too, so the stretch of a heavy atom's bond to one of its light atoms can be several times too low. The layer's copies are spectators, and whatever the equation names is added to them. Every structure has that same count, which stay whole on the slab but are arranged anew, and its energy is taken against the layer alone, as its own search arranged it, which needn't be the lowest way. What is added can squeeze the spectators into the rest of a small cell, which can cost more than on a wide face at this coverage. Only a metal atom that is added, bare or in a complex, may bond to spectators, and not if one of its ligands is their like. Any other bond to one counts as another species, and so as another step. Whether such a layer would form, or last at a process's temperature, isn't tested here. Each reactant and product is at its lowest found, in a cell of its own with the whole layer. But Rh(MeCp)(chd)* was sought by landing the free molecule, so a lower form may lie behind a barrier. A path may pass through such a form, and the values still count from the given one.", "the_layer_alone_in_rev-vdW-DF2": {"copies_by_their_bonds": {"C to 3 Rh": 9, "C to 1 Rh": 3}}, "search": "The learned potential PET-MAD began 32 scans, tried tops in 80 further arrangements of the spectators, and refined the lowest. DFT tried 2 of its lowest paths, and a lower one may exist. Moves between sites, of the spectators too, are taken to be faster than the step.", "known_errors": ["Against 15 barriers of small molecules on Ru, Rh, Ir and NiAl, derived from measurements (three are those of functionals that match molecular beams, one of them RPBE), the mean absolute error was 0.41 eV (46% of the mean size) in rev-vdW-DF2, 0.50 (55%) in r²SCAN+rVV10, 0.35 (39%) in optB88-vdW and 0.16 (18%) in RPBE. On average rev-vdW-DF2 put the 7 from the gas 0.56 eV (77%) too low, the 5 splittings on the surface 0.29 eV (31%) too low and the 3 recombinations 0.28 eV (22%) too high. In rev-vdW-DF2, 29 differences between them of over 0.2 eV (0.87 on average) were 58% off, and 86% had the right sign. So rev-vdW-DF2 missed our pass mark (0.2 eV and 25%, with differences under 50% off and 85% right in sign). RPBE met it. Trends between faces are barely tested. No measured case had a halogen, a precursor or a large ligand, or was on Mo or a silicide.", "In all 26 whole reactions that were checked against tabulated enthalpies (of metal halides, carbonyls and RuO₄), all four methods put the way from the gaseous precursor to the film too far uphill, by a mean 1.6 to 1.9 eV a molecule (47% to 57% of the mean size). Their spread doesn't show this error, and how it's shared among the steps is unknown.", "That check is of clean faces. Among spectators only two values were checked, water's binding among O on Ru and CO's barrier to burning among O on Rh (with 0.44 of a layer, against the measured 0.5), and the mean absolute error was 0.18 eV (20% of the mean size) in rev-vdW-DF2, 0.33 (37%) in r²SCAN+rVV10, 0.18 (21%) in optB88-vdW and 0.27 (30%) in RPBE. These are too few for a pass.", "A lower arrangement may exist. A fragment that is no step's reactant has seldom had such a start.", "Of 161 random states and tops on covered faces, a search twice as long from another seed found one lower by over 0.1 eV for 29 (18%), by 1.12 eV at most, and only a higher one for 25. It found one for 1 of the 2 that had none.", "In 14 random cases with no spin in the narrower cells, VASP's r²SCAN+rVV10 gave the saddles' heights over their two ends within 0.008 eV of this program's on average (1.0% of their mean size), and 0.04 eV at worst."], "outcome": "The top is a saddle that was converged on DFT's forces, with a negative curvature along its mode. DFT relaxations from its two sides gave the structures before and after it. Those could stop at 0.05 eV/Å, so either may be a shelf and no true minimum.", "top_above_the_reactants_eV": {"covered": {"rev-vdW-DF2": 1.25, "r²SCAN+rVV10": 1.26, "optB88-vdW": 1.16, "RPBE": 1.54, "range": "0.38 eV, 29% of their mean size (0.10 eV without RPBE)"}, "clean": {"rev-vdW-DF2": 0.96, "r²SCAN+rVV10": 1.06, "optB88-vdW": 0.94, "RPBE": 1.14}}, "top_above_the_free_molecule_eV": {"covered": {"rev-vdW-DF2": -0.84, "r²SCAN+rVV10": -1.36, "optB88-vdW": -0.98, "RPBE": 2.38, "range": "3.74 eV, 269% of their mean size (0.52 eV without RPBE)", "signs": "differ, but only by RPBE's"}, "clean": {"rev-vdW-DF2": -0.39, "r²SCAN+rVV10": -0.67, "optB88-vdW": -0.43, "RPBE": 1.65}}, "rise_of_the_top_from_the_clean_face_eV": {"rev-vdW-DF2": -0.45, "r²SCAN+rVV10": -0.68, "optB88-vdW": -0.55, "RPBE": 0.73, "range": "1.41 eV, 234% of their mean size (0.23 eV without RPBE)", "signs": "differ, but only by RPBE's"}, "rates": {"about": "By transition-state theory, at kT/h over the highest in free energy of the top and the two sides, with no tunnelling, diffusion or count of equivalent paths. Where two fragments meet, a constant is per site, and is to be multiplied by both coverages. The adsorbate's atoms vibrate harmonically on a rigid slab, with imaginary modes and those under 50 cm⁻¹ raised to that, which understates the entropy of what is loosely bound. They leave out the layer's own vibrations and the entropy of its arrangements. The products apart have no energy here, so no rise to them is counted.", "°C": [200, 300, 400], "forward": {"rev-vdW-DF2_zero_point_change_to_the_top_eV": -0.06, "rev-vdW-DF2_prefactor_over_the_top_at_300_°C_per_s": "1.7e+12", "log10_rate_constant_per_s": {"rev-vdW-DF2": [-0.5, 1.8, 3.3], "r²SCAN+rVV10": [-0.6, 1.6, 3.2], "optB88-vdW": [0.5, 2.5, 4.0], "RPBE": [-3.6, -0.8, 1.1], "range": [4.1, 3.3, 2.9], "range_without_RPBE": [1.1, 0.9, 0.8]}}, "from_the_gas": {"about": "Of an ideal gas that is trapped at every collision, and then either leaves or takes this step, on 15 sites a nm². It assumes a free way to where the path begins, which may be a ready hole in the layer, so the real chance may be orders of magnitude lower.", "collisions_per_site_and_s_at_10_Pa": [5000.0, 4500.0, 4200.0], "log10_chance_per_collision_if_the_way_in_is_free": {"rev-vdW-DF2": [0.0, 0.0, -0.1], "r²SCAN+rVV10": [0.0, 0.0, 0.0], "optB88-vdW": [0.0, 0.0, 0.0], "RPBE": [-31.1, -26.7, -23.5], "range": [31.1, 26.7, 23.5], "range_without_RPBE": [0.0, 0.0, 0.1]}}}, "in_rev-vdW-DF2": {"apart": {"Rh(MeCp)(chd)*": "C to 1 Rh (×4)"}, "along_the_path": {"before": {"eV_against_the_top_on_the_structures_mesh": -0.3, "parting_Rh1–C15_Å": 2.14, "bonded": "C to 1 Rh (×2); Rh to a spectator's O"}, "top": {"eV_against_the_top_on_the_structures_mesh": 0.0, "parting_Rh1–C15_Å": 2.36, "bonded": "C to 1 Rh (×2); Rh to a spectator's O"}, "after": {"eV_against_the_top_on_the_structures_mesh": -0.96, "parting_Rh1–C15_Å": 4.11, "bonded": "Rh to 3 Rh; C to 1 Rh (×2); Rh to a spectator's O"}}, "at_the_top": {"bonds_to_the_slab_Å": {"C17–Rh(s)": [2.12], "C19–Rh(s)": [2.14]}, "own_bonds_Å": {"Rh1–C6": 2.18, "C2–C6": 1.49, "Rh1–C7": 2.18, "C6–C7": 1.44, "Rh1–C9": 2.16, "C7–C9": 1.44, "Rh1–C11": 2.17, "C9–C11": 1.43, "Rh1–C13": 2.15, "C6–C13": 1.45, "C11–C13": 1.44, "Rh1–C15": 2.36, "Rh1–C17": 2.38, "C15–C17": 1.46, "Rh1–H18": 1.88, "C17–H18": 1.21, "C17–C19": 1.48, "C19–C21": 1.52, "C21–C24": 1.54, "C15–C27": 1.38, "C24–C27": 1.49}, "bader_charge_e": 1.04, "bader_charges_e": {"Rh1": 0.63, "C2": 0.04, "C6": -0.04, "C7": -0.07, "C9": -0.07, "C11": -0.04, "C13": -0.06, "C15": -0.07, "C17": -0.19, "C19": -0.08, "C21": 0.05, "C24": 0.04, "C27": 0.0}, "work_function_eV": {"the_layer_alone": 6.87, "with_it": 4.85}, "wavenumbers_cm-1": "30i 57 64 79 90 106 117 121 131 148 176 186 212 228 308 314 360 372 378 399 503 534 544 557 560 609 625 680 741 799 815 830 847 855 887 892 907 914 930 935 953 966 1009 1010 1013 1032 1041 1051 1119 1131 1178 1203 1214 1221 1242 1260 1289 1312 1315 1352 1367 1371 1372 1388 1423 1426 1430 1455 1476 1702 2873 2944 2957 2964 2980 3010 3027 3044 3063 3077 3129 3139 3148 3159", "to_the_nearest_spectators_Å": ["Rh1–O(l) 2.15", "H23–O(l) 2.48", "H14–O(l) 2.48"], "structure_Å": "Rh1 0.00 0.00 3.04; C2 0.09 -2.36 5.28; H3 -0.53 -2.87 6.04; H4 0.32 -3.09 4.50; H5 1.02 -2.03 5.76; C6 -0.68 -1.21 4.73; C7 -0.60 0.17 5.13; H8 0.06 0.56 5.91; C9 -1.48 0.95 4.29; H10 -1.65 2.02 4.34; C11 -2.14 0.04 3.40; H12 -2.89 0.33 2.66; C13 -1.63 -1.27 3.64; H14 -1.89 -2.18 3.11; C15 1.91 1.39 2.97; H16 2.60 0.56 2.79; C17 1.00 1.85 1.92; H18 0.22 1.02 1.48; C19 0.36 3.18 2.02; H20 -0.72 3.13 2.24; C21 1.09 4.14 2.95; H22 0.50 5.05 3.10; H23 2.05 4.43 2.52; C24 1.39 3.46 4.30; H25 0.45 3.32 4.88; H26 2.02 4.12 4.92; C27 2.07 2.15 4.11; H28 2.79 1.80 4.86; Rh(s) 1.59 1.54 -0.09; Rh(s) 0.28 3.80 -0.03; O(l) 1.45 -1.51 2.54; O(l) 2.78 6.81 2.53; O(l) -1.02 -4.43 2.51"}}, "notes": ["On the clean face, the saddle's mode hardly changes the reacting Rh–C distance, so it's mainly another motion, such as a turn, a slide or an approach to the slab.", "In RPBE the reactant lies above the free molecule at this structure, so barriers and rates from that state mean little there."], "doubts": ["The barrier to getting through the layer from the gas has no estimate here, and may be what limits this step.", "Some of these results are doubtful; see the notes after them."], "notes_on_the_results": {"doubts": ["The clean face's top has a moment, but r²SCAN+rVV10 would make the whole slab a magnet. So that method ran without spin, and its energy includes rev-vdW-DF2's change with spin, of -0.02 eV."]}, "run_times": ["a search for a fragment's layers with the learned potential PET-MAD (162 atoms): 3,281 s on 16 vCPUs (AMD EPYC).", "anneals by molecular dynamics, and relaxations with a learned potential, and not DFT (124 atoms): 139 s on one shared H100.", "relaxations with a learned potential, and not DFT (124 atoms): 2 s on one shared H100.", "rev-vdW-DF2 relaxation of a slab in our DFT code, 4 runs (124 atoms): 182 to 451 s each on 16 vCPUs (AMD EPYC, Intel Xeon).", "rev-vdW-DF2 single point on a slab in our DFT code, with a search for lower electronic states, 3 runs (124 atoms): 228 to 2,929 s each on 16 vCPUs (Intel Xeon).", "a search for a fragment's poses with the learned potential PET-MAD (128 atoms): 1,132 s on 16 vCPUs (AMD EPYC).", "a search for a step's saddles with the learned potential PET-MAD, 2 runs (128 to 152 atoms): 6,094 to 11,138 s each on 16 vCPUs (AMD EPYC, Intel Xeon).", "a search for a fragment's poses among spectators with the learned potential PET-MAD (152 atoms): 458 s on 16 vCPUs (Intel Xeon).", "rev-vdW-DF2 search for a saddle and its ends in our DFT code, with the learned potential PET-MAD choosing the steps (152 atoms): 17,868 s on 16 vCPUs (Intel Xeon).", "r²SCAN+rVV10 single point on a slab in our DFT code, with a search for lower electronic states, 2 runs (124 to 152 atoms): 574 to 824 s each on 16 vCPUs (AMD EPYC, Intel Xeon).", "optB88-vdW single point on a slab in our DFT code, with a search for lower electronic states, 2 runs (124 to 152 atoms): 153 to 193 s each on 16 vCPUs (AMD EPYC).", "RPBE single point on a slab in our DFT code, with a search for lower electronic states, 2 runs (124 to 152 atoms): 138 to 190 s each on 16 vCPUs (Intel Xeon).", "a run of our DFT code that needed more memory (152 atoms): 1,220 s on 16 vCPUs (AMD EPYC).", "rev-vdW-DF2 single point on a slab in our DFT code, with a search for lower electronic states (152 atoms): 669 s on 32 vCPUs (AMD EPYC).", "rev-vdW-DF2 force constants of an adsorbate by finite differences in our DFT code, 5 runs (152 atoms): 1,346 to 4,035 s each on 16 vCPUs (AMD EPYC, Intel Xeon)."]}